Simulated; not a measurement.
{"formula": "Ti3VAl2C2", "space_group": "P3m1", "property": "optical response and colour of a metal", "method": {"name": "r²SCAN", "program": "dft", "known_error": "In our tests on 21 metals, its reflectance near 633 nm missed the measured one by 4 percentage points in the median, but by 19 to 28 in copper, TiN and AuAl₂, and in an earlier test by 38 in VN."}, "notes": ["The spectrum is that of independent particles, without local fields or spin–orbit coupling. The free electrons' damping isn't calculated, but taken as 0.1 eV. The transitions between bands are smeared by 0.1 eV, and their lifetimes, which would smooth peaks and dips, are left out.", "A reflectance is a flat surface's at normal incidence, and the colour is that of its mirror reflection in daylight. They and ε are means over polarisations. The film is free-standing and has that mean ε, and the sunlight is AM1.5G. The sphere is far smaller than the wavelength, and a value for a range is a mean over photon energy.", "The lowest plasmon is taken as the first energy at which ε₁ rises through zero with an ε₂ under 2, or under 5 if that zero is sharp. The strongest peak of energy loss can lie far higher. Over 8 eV ε₁ often grazes zero, so the plasmon can be many eV wide, and another zero could have counted. Its energy hasn't been tested against measurement."], "structure": {"cell": {"a": 3.006, "c": 13.578}, "sites": [["Ti", "1a", 0, 0, 0], ["Ti", "1a", 0, 0, 0.3368], ["Ti", "1b", "1/3", "2/3", 0.5081], ["V", "1b", "1/3", "2/3", 0.8335], ["Al", "1a", 0, 0, 0.676], ["Al", "1b", "1/3", "2/3", 0.1683], ["C", "1c", "2/3", "1/3", 0.4219], ["C", "1c", "2/3", "1/3", 0.9127]], "relaxed_in": "r²SCAN", "starting_structure": "a calculated one from the Open Quantum Materials Database"}, "values": {"unscreened_plasma_energy_of_free_electrons_eV": 3.15, "least_unscreened_plasma_energy_over_polarisations_eV": 2.02, "polarisation_of_plasmon_and_onset": "across c", "lowest_plasmon_eV": 17.31, "interband_onset_eV": null, "reflectance_percent": {"450 nm": 46, "550 nm": 44, "633 nm": 45, "650 nm": 45}, "permittivity_at_633_nm": {"ε1": 5.2, "ε2": 15}, "interband_ε2": {"0.5 eV": 49, "0.75 eV": 32, "1 eV": 28, "1.25 eV": 25, "1.5 eV": 20, "2 eV": 15, "3 eV": 15, "5 eV": 14}, "colour_CIELAB": {"L*": 73, "a*": 0, "b*": -1, "C*": 1}, "sunlight_absorbed_by_an_opaque_piece_percent": 49, "daylight_through_a_10_nm_film_percent": 28, "width_of_hyperbolic_range_eV": 0.0, "absorption_of_a_small_sphere_in_water_um2_per_um3": {"400 to 700 nm": 13, "700 to 1350 nm": 5.8}, "mean_interband_ε2_from_800_to_2500_nm": 29}, "ground_state": {"method": "r²SCAN", "program": "dft", "energy_above_hull_meV_per_atom": 17, "magnetic_order": "none"}, "notes_on_the_results": {"notes": ["The free electrons' plasma energy is 3.15 eV (3.6 across c and 2.0 along c). The plasmon is given for light polarised across c, where the crystal conducts best. That polarisation's ε₁ first rises through zero at 1.54 eV, but with an ε₂ of 20 that is too damped to count as a plasmon. The lowest zero that is sharp, or has little loss, is the plasmon at 17.31 eV.", "Up to 8 eV, the mean ε₂ of the transitions between bands has a local peak of 16 at 4.8 eV. For light polarised across c, the ε₂ of the transitions between bands is already over 1 at 0.3 eV, the lowest energy that is looked at, so no onset is given. A clear window, in which it stays under 1 just above the plasmon, is looked for only where the plasmon lies under 5 eV.", "At 633 nm, depending on the polarisation, it reflects 44% across c and 47% along c, a contrast of 4 points by the unrounded values.", "The absorption of a small sphere of it in water has no strong, clear peak between 0.5 and 5 eV, but rises to 40 μm² per μm³ by 5 eV. The sphere's plasmon needs ε₁ near −3.5 and a small ε₂.", "From 0.69 eV to 1.53 eV, ε₁ is negative for one polarisation and positive for another, and that is the widest of several such stretches. But to count as hyperbolic it has to be larger in size than ε₂ in both, and no such range is 0.05 eV wide. Within that stretch it comes nearest at 0.73 eV, where ε is −3.2 + 39i across c and 2.0 + 26i along c."]}, "run_times": {"this_property": ["r²SCAN single point with independent-particle optics (8 atoms, 784 k-points, 54 empty bands, k·p interpolation between the k-points): 13 min on 4 vCPUs (AMD EPYC)."]}}